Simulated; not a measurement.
{"formula": "RhPt2Zn", "space_group": "P4/mmm", "property": "electric field gradients and quadrupole couplings", "method": {"name": "r²SCAN", "program": "dft", "known_error": "These runs use the DFT code's usual PAW data, as the ground state did."}, "notes": ["The gradients are for atoms at rest. Vzz is the tensor's principal value of largest size. A coupling is the size of eQVzz/h, for the isotope's tabulated quadrupole moment Q (Stone, IAEA, INDC(NDS)-0833, 2021).", "Spin–orbit coupling is left out, which can move the gradients at and beside Pt. In our tests it moved some heavy elements' by next to nothing, and Bi's in Bi₂Se₃ by over half.", "We haven't compared a gradient at Pt with measurement, so the known error doesn't cover it.", "The gradients are those of the magnetic state, whose order, uneven filling of the orbitals or slight distortion can give a site a gradient or an asymmetry that the structure's symmetry forbids. Where it makes a site's atoms differ, the largest is given. An NQR line leaves out the hyperfine field of that order, which would split it.", "The remaining notes are on the crystal's structure and ground state.", "The magnetic orders were compared without spin–orbit coupling, which is strong on Rh, and can change which is lowest.", "r²SCAN can give a metal moments that are too large, or that the real one lacks, and can choose the wrong order."], "caution": "Some of these results are doubtful; see the notes after them.", "structure": {"cell": {"a": 2.762, "c": 7.576}, "sites": [["Rh", "1a", 0, 0, 0], ["Pt", "2h", 0.5, 0.5, 0.2578], ["Zn", "1b", 0, 0, 0.5]], "relaxed_in": "r²SCAN", "starting_structure": "a calculated one from the Alexandria database"}, "values": {"sites": {"Rh": {"Vzz_1e21_V_per_m2": -2.48, "asymmetry": 0.0}, "Pt": {"Vzz_1e21_V_per_m2": 7.09, "asymmetry": 0.0, "Vzz_axis": "along c"}, "Zn": {"Vzz_1e21_V_per_m2": -3.21, "asymmetry": 0.0, "isotope": "67Zn", "quadrupole_coupling_size_MHz": 9.47, "highest_NQR_line_MHz": 2.84}}}, "ground_state": {"method": "r²SCAN", "program": "dft", "energy_above_hull_meV_per_atom": 40, "magnetic_order": "antiferromagnetic"}, "notes_on_the_results": {"notes": ["By Löwdin's projections in the DFT code, Pt's d orbitals hold 9.10 electrons, and dxy + dx²−y² − (dxz + dyz)/2 − dz² is −0.09, with z along the axis of Vzz. These counts move charge from anions to cations, so they compare only between sites with like neighbours, and to about 0.03 electron. A positive imbalance makes Vzz more positive, but uneven p orbitals, which aren't counted, often outweigh it.", "The gradient at Pt is what is left of large parts that cancel.", "At Rh and Zn, a coarser mesh of k-points may change the gradient by up to a quarter, or by 0.04 × 10²¹ V/m² where it is small.", "The remaining notes are on the crystal's structure and ground state.", "The crystal lies 40 meV per atom above another structure of this formula, one from Alexandria in space group Cmmm."]}, "run_times": {"this_property": ["r²SCAN single point with electric field gradients (8 atoms, 3,528 k-points, spin-polarised): 34 s on 16 vCPUs (Intel Xeon).", "r²SCAN single point with electric field gradients on a coarser k-mesh as a check (8 atoms, 1,536 k-points, spin-polarised): 59 s on 4 vCPUs (Intel Xeon).", "r²SCAN single point (8 atoms, 1,734 k-points, spin-polarised): 39 s on 16 vCPUs (Intel Xeon).", "Together these used 23 vCPU-minutes."]}}